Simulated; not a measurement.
{"formula": "BaLaCoO4", "space_group": "P2_12_12_1", "property": "magnetic ordering temperature, exchange couplings and magnons", "method": {"name": "r²SCAN+U (U = 2.3 eV on Co) fit to collinear orders' energies, with a classical Monte Carlo", "program": "The DFT code and UppASD 6.0.2", "known_error": "On oxides and fluorides with a U it was mostly too low, and came within a quarter of the measured ordering temperature for 7 of 9 in our first test but only 1 of 11 in a second, where it gave 0.1 to 2 times the measured one, and it was far too high for a ferromagnetic iodide."}, "notes": ["These values belong to the calculated collinear order, which may well not be the real one, and another order would have others.", "The couplings are from the energies of collinear orders, with the relaxed crystal held. 21 runs were made, in cells of up to 56 atoms. The k-meshes have 12 to 24 points.", "The Curie–Weiss temperature is much rougher than an ordering temperature, and can have the wrong sign where couplings compete.", "A coupling's neighbours are the number of such pairs that an atom of its first site has, on average.", "With the same couplings, quantum spins S would have mean-field and Curie–Weiss temperatures (S + 1)/S times as large as these classical ones.", "With a U the couplings and magnons may still be too strong. Classical spins order too low, which can hide that in the temperature.", "The remaining notes are on the crystal's structure and ground state.", "In our tests on oxides, the gap in r²SCAN with a U missed measured ones by 0.5 eV on average, and was about as often too wide as too narrow.", "r²SCAN+U can choose the wrong magnetic order, or give one to a crystal that really has none."], "caution": "Some of these results are doubtful; see the notes after them.", "structure": {"cell": {"a": 5.89, "b": 7.097, "c": 10.14}, "sites": [["Ba", "4a", 0.0038, 0.0834, 0.4219], ["La", "4a", 0.0106, 0.2476, 0.7991], ["Co", "4a", 0.0083, 0.5441, 0.4169], ["O", "4a", 0.0059, 0.9032, 0.9244], ["O", "4a", 0.1777, 0.7482, 0.4735], ["O", "4a", 0.2406, 0.451, 0.3029], ["O", "4a", 0.2399, 0.9783, 0.1824]], "relaxed_in": "r²SCAN+U (U = 2.3 eV on Co)", "starting_structure": "a guess, made by putting other elements into another crystal's structure, and relaxing or resizing it with learned potentials"}, "values": {"neel_temperature_K": 14, "mean_field_temperature_K": 74, "curie_weiss_temperature_K": -83, "model_keeps_the_order": null, "magnon_bandwidth_meV": null, "mean_spins_with_what_they_induce_μB": {"Co": 4.0}, "chief_couplings": [{"pair": "Co–Co", "distance_Å": 4.48, "neighbours": 2, "spins": "opposed", "J_meV": -9.4}, {"pair": "Co–Co", "distance_Å": 4.9, "neighbours": 2, "spins": "opposed", "J_meV": -0.09}, {"pair": "Co–Co", "distance_Å": 5.38, "neighbours": 2, "spins": "opposed", "J_meV": 0.21}, {"pair": "Co–Co", "distance_Å": 5.85, "neighbours": 2, "spins": "parallel", "J_meV": -0.44}, {"pair": "Co–Co", "distance_Å": 5.89, "neighbours": 2, "spins": "parallel", "J_meV": -0.07}, {"pair": "Co–Co", "distance_Å": 5.95, "neighbours": 2, "spins": "parallel", "J_meV": -0.13}, {"pair": "Co–Co", "distance_Å": 7.1, "neighbours": 2, "spins": "parallel", "J_meV": 0.09}, {"pair": "Co–Co", "distance_Å": 7.59, "neighbours": 2, "spins": "opposed", "J_meV": -1.0}, {"pair": "Co–Co", "distance_Å": 7.63, "neighbours": 2, "spins": "opposed", "J_meV": 0.03}, {"pair": "Co–Co", "distance_Å": 8.77, "neighbours": 2, "spins": "parallel", "J_meV": -0.02}]}, "ground_state": {"method": "r²SCAN+U", "program": "dft", "energy_above_hull_meV_per_atom": 0, "magnetic_order": "antiferromagnetic"}, "notes_on_the_results": {"notes": ["They are fitted to E = −Σ J e·e over pairs of unit vectors, so a positive J favours parallel spins. There are 11 couplings, out to 8.8 Å, which take in those of longer bonds. Of the couplings, 1 is too small to tell from none, and taken as none. The fit has no separate term for one bond within that reach, at 7.74 Å, so its coupling is either missing or taken in by others. The fit misses the energies by 0.02 meV per spin, where those energies span 20 meV per spin.", "All of one atom's couplings add up to: Co +19.2 meV. In such a sum each counts as positive where it favours this order. In the model, parallel spins lie 20 meV per spin above this order, with the structure held.", "Cooled in UppASD, the model ends in a spiral or canted state, 0.01 meV per spin below this order. That gain is 0.2% of the cooled state's energy. In that state the Co–Co pairs at 5.38 Å that are opposed in this order have a mean cosine of −0.11, and the Co–Co pairs at 7.59 Å that are opposed in this order have a mean cosine of −0.77. The gain is under twice what the fit misses its own energies by, so it doesn't show which state is really lower.", "In a classical Monte Carlo (UppASD) the cooled state orders at 14 K, against 74 K in mean field. That state isn't the collinear order that was calculated, but is nearly level with it and has no net moment either, so its temperatures are taken for the crystal's."]}, "run_times": {"this_property": ["r²SCAN+U single point, 20 runs (spin-polarised): from 12 s (28 atoms, 24 k-points) to 64 s (56 atoms, 12 k-points) on 16 vCPUs, summing to 11 min.", "r²SCAN+U single point (28 atoms, 24 k-points, spin-polarised): 52 s on 4 vCPUs (Intel Xeon).", "UppASD, classical Heisenberg Monte Carlo temperature scan with the model's ground state and spin waves (4 spins and 40 couplings per cell, supercells of some thousands of spins): 55 s on 16 vCPUs (AMD EPYC).", "Together these used 3.4 vCPU-hours."]}}